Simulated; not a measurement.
{"formula": "La3YO6", "space_group": "R-3", "property": "lattice thermal conductivity", "of": {"temperature_K": 300}, "method": {"name": "the phonons' Boltzmann equation with three-phonon, four-phonon and isotope scattering, and wave-like tunnelling between branches, on forces from r²SCAN", "program": "The DFT code, phono3py 4.13 and FourPhonon 1.3, with our own scripts for the force constants", "known_error": "In our test of r²SCAN near 300 K on 44 crystals that are bonded in three dimensions, it lay typically 13% above single crystals' measured values and 50% above polycrystals', and one in ten was off by a factor of 2."}, "notes": ["La and Y are ordered here on sites with like surroundings, over which a real sample may mix them at random. The conductivity is the ordered model's. Scattering by disorder is left out, so the disordered alloy's may be several times lower, above all where it mixes unlike masses.", "The conductivity is a mean over directions, for the perfect lattice as it is at 0 K, whether or not that survives to this temperature.", "The force constants were fitted to the forces in 70 randomly displaced supercells, with Born charges found by perturbation theory with r²SCAN.", "The strongest bonds set the cubic forces' share, which says little of a loosely held atom.", "The carriers' medians are weighted by the heat that each mode carries, and that of the free path needn't be the product of the other two. These medians follow whichever modes still carry the heat, so more scattering can raise them.", "Branches are counted from the lowest at each wavevector.", "The phonons' mesh has 375 wavevectors, and a listed mode's share of the heat is that of all its equivalent wavevectors together. The modes nearest Γ also stand for the longer waves that the mesh misses, so their shares, and those of the lowest frequencies, depend on the mesh.", "Tunnelling between branches is in the conductivity, and is left out of the shares of the heat and of the medians. Tunnelling isn't calculated again for any figure in grains, with one isotope or without four-phonon scattering.", "The grains' walls are taken to scatter every phonon.", "Wavevectors q are in the reciprocal axes of the conventional cell.", "The remaining notes are on the crystal's structure and ground state.", "The gap in r²SCAN is typically 20 to 30% too narrow, by our tests."], "caution": "The crystal's structure or ground state is in some doubt; see the notes after the results.", "structure": {"cell": {"a": 10.145, "c": 11.787}, "sites": [["La", "18f", 0.0384, 0.2661, 0.2089], ["Y", "3a", 0, 0, 0], ["Y", "3b", 0, 0, 0.5], ["O", "18f", 0.0274, 0.1845, 0.8776], ["O", "18f", 0.0303, 0.2121, 0.4056]], "relaxed_in": "r²SCAN", "starting_structure": "a calculated one from the Alexandria database"}, "values": {"conductivity_W_per_m_K": 7.3, "conductivity_by_axis_W_per_m_K": {"a": 7.6, "b": 7.6, "c": 6.6}, "isotopically_pure_conductivity_W_per_m_K": 7.3, "conductivity_in_100_nm_grains_W_per_m_K": 3.9, "lattice_thermal_diffusivity_mm2_per_s": 3.6, "isochoric_heat_capacity_MJ_per_m3_K": 2.02, "heat_carriers": {"median_free_path_nm": 93, "median_speed_km_per_s": 2.6, "median_lifetime_ps": 28, "percent_of_heat_capacity_that_carries_half_the_heat": 0.58}, "frequency_below_which_heat_is_carried_cm-1": {"50%": 48, "90%": 116}, "percent_of_heat_by_frequency_cm-1": {"0 to 20": 10, "20 to 40": 26, "40 to 60": 32, "60 to 80": 13, "80 to 100": 7, "100 to 120": 3, "120 to 140": 3, "140 to 160": 2, "over 160": 4}, "percent_of_heat_by_branch": {"1": 27, "2": 31, "3": 22, "4": 3, "5": 3, "6": 1, "7 to 60": 13}, "modes_that_carry_the_most_heat": [{"branch": 3, "at": "q = (1/5, 0, 0)", "equivalent_wavevectors": 6, "frequency_cm-1": 44, "speed_km_per_s": 5.7, "lifetime_ps": 41, "percent_of_heat": 7.2}, {"branch": 2, "at": "q = (1/5, 0, 0)", "equivalent_wavevectors": 6, "frequency_cm-1": 24, "speed_km_per_s": 3.2, "lifetime_ps": 96, "percent_of_heat": 5.3}, {"branch": 1, "at": "q = (1/5, 0, 0)", "equivalent_wavevectors": 6, "frequency_cm-1": 20, "speed_km_per_s": 2.6, "lifetime_ps": 130, "percent_of_heat": 4.8}, {"branch": 3, "at": "q = (0, 1/5, 1/5)", "equivalent_wavevectors": 6, "frequency_cm-1": 54, "speed_km_per_s": 5.5, "lifetime_ps": 28, "percent_of_heat": 3.8}, {"branch": 2, "at": "q = (1/5, 0, 1/5)", "equivalent_wavevectors": 6, "frequency_cm-1": 29, "speed_km_per_s": 3.0, "lifetime_ps": 79, "percent_of_heat": 3.2}, {"branch": 3, "at": "q = (1/5, 0, 1/5)", "equivalent_wavevectors": 6, "frequency_cm-1": 53, "speed_km_per_s": 5.5, "lifetime_ps": 24, "percent_of_heat": 3.1}, {"branch": 2, "at": "q = (0, 0, 1/5)", "equivalent_wavevectors": 2, "frequency_cm-1": 16, "speed_km_per_s": 2.7, "lifetime_ps": 230, "percent_of_heat": 2.3}, {"branch": 1, "at": "q = (0, 0, 1/5)", "equivalent_wavevectors": 2, "frequency_cm-1": 16, "speed_km_per_s": 2.7, "lifetime_ps": 230, "percent_of_heat": 2.3}], "heat_capacity_weighted_anharmonic_linewidth_percent_of_frequency": 2.2, "cubic_forces_at_classical_thermal_displacements_percent_of_harmonic": 14, "four_phonon_percent_of_heat_carrying_phonons_scattering": 3, "tunnelling_percent_of_conductivity": 6}, "ground_state": {"method": "r²SCAN", "program": "dft", "energy_above_hull_meV_per_atom": 4, "magnetic_order": "none"}, "notes_on_the_results": {"notes": ["The conductivity would be 3% higher without four-phonon scattering, and unchanged in the relaxation-time approximation.", "Our own correction for the longest sound waves, which phono3py's mesh samples poorly, gives 16% of the conductivity.", "A separate calculation of its harmonic spectrum, by frozen waves, found no imaginary mode at its own wavevectors.", "The remaining notes are on the crystal's structure and ground state.", "Learned potentials relaxed some other structures of this formula and put them higher, and DFT didn't calculate them, so one may still be lower."]}, "run_times": {"this_property": ["Drawing of randomly displaced supercells: 3 s on 4 vCPUs (AMD EPYC).", "r²SCAN single point, 58 runs: from 10 s (100 atoms, 2 k-points) to 44 s (100 atoms, 2×2×2 k-mesh) on 16 vCPUs, summing to 18 min.", "r²SCAN single point, 16 runs: from 25 s to 33 s (both of those: 60 atoms, 4 k-points) on 4 vCPUs (AMD EPYC), summing to 7.6 min.", "r²SCAN DFPT permittivity and Born charges with their ground state (20 atoms, 32 k-points, 32-point k-mesh for the density and further k-points of its own for the field's response): 14 s on 16 vCPUs (AMD EPYC).", "phono3py and FourPhonon, phonon Boltzmann transport with three-phonon scattering and randomly sampled four-phonon processes, after a fit of force constants to given forces (20 atoms, 375 three-phonon q-points): 3.8 min on 16 vCPUs (AMD EPYC).", "Together these used 6.5 vCPU-hours."]}}